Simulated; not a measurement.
{"formula": "BaAg2In6", "space_group": "P4/mmm", "property": "Bader charges", "method": {"name": "r²SCAN, with Bader's analysis of the density", "program": "our DFT code", "known_error": "In our tests on over 100 crystals, our DFT code's and VASP's mean charges of an element differed by 0.01 e in the median, and by about 0.3 e at most, in perchlorates, where our DFT code's match a calculation with all the electrons."}, "notes": ["Sites are numbered by element in the order of the structure's list, and are given only where an element's atoms differ by 0.05 e or more.", "A Bader charge is not an oxidation state: in a salt it's usually smaller, and in an alloy it also counts how the atoms share the space.", "Our own script averages the atoms' charges, and gives any maximum of the density on a bond between two like atoms of a non-metal or metalloid to those atoms.", "Electrons between the atoms, as in an electride, count as an atom's unless the density has a maximum there."], "structure": {"cell": {"a": 5.206, "c": 8.831}, "sites": [["Ba", "1a", 0, 0, 0], ["Ag", "2h", 0.5, 0.5, 0.1548], ["In", "1b", 0, 0, 0.5], ["In", "1d", 0.5, 0.5, 0.5], ["In", "4i", 0, 0.5, 0.296]], "relaxed_in": "r²SCAN", "starting_structure": "a calculated one from the Alexandria database"}, "values": {"mean_charges_e": {"Ba": 1.28, "Ag": -0.5, "In": -0.05}, "charges_of_unlike_sites_e": {"In1": -0.19, "In2": 0.08, "In3": -0.04}, "mean_basin_volumes_Å3": {"Ba": 29.9, "Ag": 26.0, "In": 26.2}}, "ground_state": {"method": "r²SCAN", "program": "our DFT code", "energy_above_hull_meV_per_atom": 116, "magnetic_order": "none"}, "run_times": {"this_property": ["Our DFT code, r²SCAN single point with Bader charges (9 atoms, 384 k-points): 29 s on 4 vCPUs (AMD EPYC)."]}}